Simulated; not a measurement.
{"formula": "CaMg6MnO8", "space_group": "P4/mmm", "property": "magnetocrystalline anisotropy and orbital moments", "method": {"name": "r²SCAN with spin–orbit coupling, in the projected form, by second variation", "program": "dft", "known_error": "On insulators with first-row d³ or high-spin d⁵ ions in our tests, it missed the measured anisotropy by up to 0.35 meV per magnetic atom. On eight of those in the DFT code, second variation missed by up to 0.13 meV, which was half of that crystal's measured value, and gave the wrong sign for one with a tiny anisotropy. r²SCAN has no unique form for spins that can tilt. On 60 random magnets with small cells, in the DFT code but with older PAW data and coarser k-meshes, the spin–orbit part in its multicollinear form, which we trust less, differed from the projected form's by a median of 21%, and had the other sign for 6. In the projected form, second variation came within 10% of self-consistent runs for 56 of the 58 of those that had both."}, "notes": ["In the calculated order, spins are opposed in all of the Mn–Mn pairs at 4.35 Å and in none at 6.15 Å. The real crystal's pattern can be another.", "The anisotropy is for 0 K, and includes the dipolar energy. We haven't tested the orbital moments against measurements.", "An element's sites are numbered as they come in the structure.", "The remaining notes are on the crystal's structure and ground state.", "In our tests on oxides of divalent Mn or Ni, the gap in r²SCAN with a U was mostly too narrow, by up to 1.8 eV.", "r²SCAN+U can choose the wrong magnetic order, or give one to a crystal that really has none."], "caution": "Some of these results are doubtful; see the notes after them.", "structure": {"cell": {"a": 4.349, "c": 8.632}, "sites": [["Ca", "1a", 0, 0, 0], ["Mg", "1b", 0, 0, 0.5], ["Mg", "1d", 0.5, 0.5, 0.5], ["Mg", "4i", 0, 0.5, 0.2593], ["Mn", "1c", 0.5, 0.5, 0], ["O", "2e", 0, 0.5, 0.5], ["O", "2f", 0, 0.5, 0], ["O", "2g", 0, 0, 0.265], ["O", "2h", 0.5, 0.5, 0.2591]], "relaxed_in": "r²SCAN+U (U = 1.7 eV on Mn)", "starting_structure": "a calculated one from the Materials Project"}, "values": {"anisotropy_constant_MJ_per_m3": 0.047, "anisotropy_energy_meV_per_magnetic_atom": 0.048, "easy_axis": "c", "direction_is_clear_of_the_known_error": false, "orbital_moments_μB": {"spins along c": {"Mn": 0.003}, "spins along a": {"Mn": 0.003}}}, "ground_state": {"method": "r²SCAN+U", "program": "dft", "energy_above_hull_meV_per_atom": 75, "magnetic_order": "antiferromagnetic"}, "notes_on_the_results": {"notes": ["Spin–orbit coupling is added to the collinear state by second variation. In r²SCAN the spin moments within atomic spheres are Mn ±4.14, O4 ±0.04 μB. This calculation leaves out the U, so its moments and gap differ from the ground state's. Without spin–orbit coupling, and on a rough k-mesh, the gap is about 2.6 eV.", "The easy axis comes out as c. Spins at right angles to it, along a, cost 0.048 meV per magnetic atom more, so K = 0.047 MJ/m³. K is less than semilocal functionals usually miss by in an insulator, so which direction is easier isn't settled.", "In meV per magnetic atom, the energy along a less that along c is made of +0.0149 from spin–orbit coupling in second variation and +0.0334 from the dipolar fields between the atoms (without a sample's shape). Half the change in each element's spin–orbit energy is Ca −0.0004, Mg +0.0003, Mn +0.0110, O +0.0037. That splits what two elements cause together equally between them, and would add up to the first part if second order were exact.", "Orbital moments are means over a site's atoms, projected on orthogonalised (Löwdin) atomic orbitals, in second variation, and positive where parallel to the atom's spin.", "The dipolar part is summed over the spin density of the run without spin–orbit coupling. It leaves out each atom's field on itself, taking an atom to be all the points that lie nearest to it. With touching spheres as the atoms, it would be +0.0372 meV per magnetic atom, in place of +0.0334.", "In its projected form, r²SCAN sees the spin density only along the direction that is being tested, so a tilt of the spins away from that direction has no exchange field.", "The finest k-mesh has 256 points, with a smearing of 0.05 eV. The directions are compared by their free energies at that smearing. The PAW data and the cutoff, of 594 eV, are the defaults of the DFT code.", "The remaining notes are on the crystal's structure and ground state.", "Learned potentials relaxed some other structures of this formula and put them higher, and DFT didn't calculate them, so one may still be lower."]}, "run_times": {"this_property": ["r²SCAN single point (32 atoms, 32 k-points, spin-polarised): 26 s on 4 vCPUs (Intel Xeon).", "NumPy and SciPy, dipolar sum over the spin density: 29 s on 4 vCPUs (Intel Xeon).", "r²SCAN single point with force-theorem magnetic anisotropy, continued from the converged state, 2 runs (32 atoms, 32 k-points, spin-polarised): 1.8 min and 3.3 min (256-point k-mesh for the non-self-consistent bands) on 4 vCPUs (Intel Xeon).", "Together these used 24 vCPU-minutes."]}}